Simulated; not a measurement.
{"material": "amorphous Hf₀.₆Si₀.₄O₂ on Si", "family": "amorphous insulators on silicon, germanium and other cubic channels", "design": {"channel": "Si", "host": "Hf", "guest": "Si", "share": 0.4, "nitrogen": 0}, "what": "one cell of amorphous Hf₀.₆Si₀.₄O₂", "formula": "Hf21O70Si14", "method": "Quenched from the melt with the learned potential PET-MAD, which also gave the vibrations, and relaxed with its cell in r²SCAN (our DFT code). The gap with vibrations is from one snapshot, so its difference from the gap at rest is noisy. A gap is at Γ. It passes over one filled level for every 20 anions, and up to as many empty ones that are spread over fewer than ten atoms. The optical permittivity is from r²SCAN in VASP.", "check_against_measurements": {"summary": "This method failed its check, against internal photoemission from one group on 12 channels and photoemission from seven groups on silicon. Between channels, a change in the insulator's conduction edge over the channel's valence edge was 0.68 eV off (root mean square), where 0.5 was allowed and predicting no change gives 0.70. A change of insulator was 0.69 eV off for electrons, against 0.64, and 0.87 for holes, against 0.92. Without silica, both were about twice as far off as predicting no change. Against internal photoemission, the conduction edges of insulators other than silica lay 0.5 eV too low on silicon, on average, and 0.5 eV too high on germanium. Barriers for holes were 0.7 eV too high on average, and Al₂O₃'s and HfO₂'s on silicon 0.9 to 2.3 eV too high. Nine of the alloy channels weren't compared, SiGe among them. The channel's gap, which the barrier for electrons subtracts, is unchecked, as are the density, the permittivity and the bonds.", "properties": {}}, "caveats": ["By our own rule, a cell is partly crystallised if its cations' strongest Bragg peak is over half a perfect crystal's. Glassy ones have 0.15 to 0.4 of it, and some lie between.", "The hybrid's gaps of these glasses can miss those of real films by about 2 eV either way. Silica's is 9.9 eV against a measured 8.9 (Afanas'ev and Stesmans, 2000)."], "quench_ps": 13.8, "partly_crystallised": false, "density_g_cm3": 6.042, "optical_permittivity_zz": 3.193, "gap_ev": {"r2scan": 5.042, "hse06": 6.182, "dielectric_dependent_pbe0": 7.584, "dielectric_dependent_pbe0_with_vibrations": 7.443}, "cations": {"Hf": {"anions_around": 6.143, "median_bond_angstrom": 2.113}, "Si": {"anions_around": 4.0, "median_bond_angstrom": 1.627}}, "largest_force_left_ev_angstrom": 0.032, "structure_from_learned_potential": {"lattice_angstrom": [[11.315, 0.0, 0.0], [0.0, 11.315, 0.0], [0.0, 0.0, 11.315]], "sites_fractional": [["Hf", 0.1609, 0.2907, 0.6243], ["O", 0.9059, 0.8597, 0.7208], ["Hf", 0.2777, 0.8157, 0.0347], ["Si", 0.0299, 0.3271, 0.8722], ["Hf", 0.748, 0.67, 0.4292], ["O", 0.3534, 0.183, 0.5301], ["O", 0.0964, 0.208, 0.9145], ["Si", 0.8526, 0.7639, 0.8137], ["Si", 0.1603, 0.9555, 0.3948], ["O", 0.6127, 0.6448, 0.5504], ["Si", 0.0334, 0.693, 0.1493], ["O", 0.5726, 0.3288, 0.1913], ["O", 0.5256, 0.1741, 0.6919], ["O", 0.714, 0.1463, 0.8062], ["O", 0.4886, 0.554, 0.2292], ["O", 0.0944, 0.2514, 0.1976], ["O", 0.6277, 0.7056, 0.0445], ["Hf", 0.3834, 0.0725, 0.1032], ["O", 0.1107, 0.6166, 0.2499], ["O", 0.2403, 0.9848, 0.0147], ["O", 0.3413, 0.6931, 0.1532], ["Hf", 0.1995, 0.2864, 0.0658], ["O", 0.6889, 0.7284, 0.2719], ["Hf", 0.6209, 0.59, 0.9004], ["Hf", 0.2958, 0.2035, 0.3611], ["O", 0.5413, 0.1301, 0.0524], ["Si", 0.4183, 0.9457, 0.3961], ["O", 0.4345, 0.8918, 0.1101], ["O", 0.2556, 0.4463, 0.0994], ["O", 0.7443, 0.3139, 0.624], ["O", 0.7721, 0.497, 0.9212], ["O", 0.0468, 0.0165, 0.4633], ["O", 0.9225, 0.6096, 0.1003], ["O", 0.9739, 0.3457, 0.586], ["Hf", 0.9533, 0.5032, 0.6801], ["O", 0.7135, 0.0006, 0.3569], ["O", 0.4704, 0.4598, 0.5214], ["Si", 0.3361, 0.4718, 0.4757], ["Hf", 0.7238, 0.3179, 0.8272], ["O", 0.7134, 0.1711, 0.2105], ["O", 0.0649, 0.6016, 0.5963], ["O", 0.3243, 0.2215, 0.1845], ["Hf", 0.5117, 0.7479, 0.1919], ["Hf", 0.8663, 0.4512, 0.0659], ["O", 0.5202, 0.9714, 0.4936], ["Hf", 0.5914, 0.785, 0.665], ["O", 0.1188, 0.1216, 0.6918], ["O", 0.4985, 0.6526, 0.7842], ["Hf", 0.0133, 0.9905, 0.6406], ["O", 0.2486, 0.663, 0.7426], ["O", 0.9196, 0.675, 0.4139], ["O", 0.9035, 0.127, 0.621], ["O", 0.4575, 0.8215, 0.3393], ["Si", 0.6636, 0.9721, 0.4843], ["Si", 0.774, 0.0377, 0.2344], ["O", 0.2893, 0.9485, 0.4604], ["O", 0.2737, 0.5939, 0.4186], ["O", 0.357, 0.7944, 0.888], ["O", 0.9541, 0.6549, 0.7974], ["O", 0.7126, 0.4887, 0.171], ["Si", 0.3734, 0.7264, 0.7642], ["O", 0.1391, 0.829, 0.3369], ["O", 0.7189, 0.2885, 0.0097], ["O", 0.8913, 0.3585, 0.2182], ["Si", 0.5706, 0.4711, 0.146], ["Hf", 0.0989, 0.7482, 0.7242], ["O", 0.8516, 0.2437, 0.4207], ["O", 0.3128, 0.1793, 0.9705], ["O", 0.9486, 0.7997, 0.1922], ["O", 0.8977, 0.3318, 0.8158], ["O", 0.736, 0.9443, 0.1357], ["Hf", 0.0187, 0.1718, 0.3269], ["O", 0.0932, 0.8225, 0.5665], ["Hf", 0.749, 0.3472, 0.3042], ["Hf", 0.7925, 0.7809, 0.1121], ["O", 0.418, 0.8009, 0.6518], ["Hf", 0.2203, 0.0775, 0.8418], ["O", 0.4135, 0.0569, 0.3015], ["Hf", 0.2874, 0.5453, 0.2338], ["O", 0.6106, 0.9443, 0.7379], ["O", 0.8493, 0.8032, 0.9488], ["O", 0.8052, 0.5475, 0.6107], ["Si", 0.863, 0.2512, 0.5675], ["O", 0.3499, 0.033, 0.7335], ["O", 0.248, 0.4295, 0.5758], ["Si", 0.6357, 0.0806, 0.708], ["O", 0.3253, 0.3902, 0.352], ["O", 0.1393, 0.2445, 0.4463], ["O", 0.7087, 0.8394, 0.5211], ["O", 0.9111, 0.062, 0.2446], ["O", 0.1227, 0.7313, 0.0452], ["O", 0.7188, 0.7145, 0.7841], ["O", 0.2967, 0.2457, 0.7399], ["Hf", 0.634, 0.4711, 0.5881], ["O", 0.1753, 0.0661, 0.3003], ["O", 0.5341, 0.4804, 0.01], ["Hf", 0.0923, 0.6875, 0.434], ["O", 0.6133, 0.4446, 0.7656], ["O", 0.6971, 0.0749, 0.5759], ["O", 0.7117, 0.4787, 0.4126], ["Si", 0.6308, 0.2237, 0.1016], ["O", 0.025, 0.3963, 0.9983], ["O", 0.125, 0.9153, 0.7857], ["Si", 0.3859, 0.156, 0.6692], ["O", 0.0992, 0.3977, 0.7686]]}, "structure_after_r2scan": {"lattice_angstrom": [[11.379, 0.403, -0.004], [0.403, 11.341, 0.086], [-0.004, 0.086, 11.219]], "sites_fractional": [["Hf", 0.1557, 0.2849, 0.6156], ["O", 0.9085, 0.8611, 0.7267], ["Hf", 0.2701, 0.8199, 0.0374], ["Si", 0.0286, 0.3196, 0.8744], ["Hf", 0.7531, 0.6651, 0.4372], ["O", 0.3272, 0.1828, 0.5258], ["O", 0.1105, 0.2072, 0.9216], ["Si", 0.8501, 0.7657, 0.8141], ["Si", 0.1604, 0.9624, 0.3933], ["O", 0.6038, 0.6476, 0.5497], ["Si", 0.0332, 0.6944, 0.1451], ["O", 0.5701, 0.3288, 0.1907], ["O", 0.5154, 0.1719, 0.6696], ["O", 0.6953, 0.1479, 0.8037], ["O", 0.4909, 0.551, 0.2297], ["O", 0.1241, 0.2704, 0.2049], ["O", 0.6312, 0.7046, 0.0471], ["Hf", 0.3916, 0.0651, 0.1019], ["O", 0.1141, 0.6199, 0.2479], ["O", 0.2355, 0.9909, 0.0235], ["O", 0.3382, 0.6962, 0.1574], ["Hf", 0.2162, 0.2935, 0.0584], ["O", 0.6905, 0.7242, 0.2737], ["Hf", 0.63, 0.595, 0.9002], ["Hf", 0.2809, 0.2089, 0.3459], ["O", 0.5494, 0.1192, 0.0649], ["Si", 0.4187, 0.9426, 0.3964], ["O", 0.4349, 0.8838, 0.106], ["O", 0.2658, 0.4522, 0.0927], ["O", 0.7419, 0.3185, 0.6268], ["O", 0.7825, 0.491, 0.9257], ["O", 0.0512, 0.0273, 0.4683], ["O", 0.9271, 0.6076, 0.1051], ["O", 0.9674, 0.3468, 0.5893], ["Hf", 0.9557, 0.5126, 0.6733], ["O", 0.7393, 0.9885, 0.3631], ["O", 0.4636, 0.4579, 0.5266], ["Si", 0.3292, 0.4689, 0.4787], ["Hf", 0.7254, 0.3124, 0.8309], ["O", 0.7136, 0.169, 0.2221], ["O", 0.0673, 0.6056, 0.5964], ["O", 0.3399, 0.2242, 0.1766], ["Hf", 0.5109, 0.7396, 0.1942], ["Hf", 0.8756, 0.4528, 0.0721], ["O", 0.5279, 0.9671, 0.4857], ["Hf", 0.5844, 0.789, 0.664], ["O", 0.1151, 0.1234, 0.6955], ["O", 0.5005, 0.6672, 0.7917], ["Hf", 0.0157, 0.9944, 0.6438], ["O", 0.2536, 0.665, 0.7426], ["O", 0.922, 0.6751, 0.4119], ["O", 0.8976, 0.1298, 0.6307], ["O", 0.4583, 0.8163, 0.3415], ["Si", 0.6721, 0.9653, 0.484], ["Si", 0.7884, 0.0363, 0.2386], ["O", 0.2898, 0.9478, 0.4594], ["O", 0.2691, 0.5954, 0.4203], ["O", 0.343, 0.8066, 0.8849], ["O", 0.9533, 0.6519, 0.7979], ["O", 0.7147, 0.4783, 0.1704], ["Si", 0.3692, 0.7351, 0.7636], ["O", 0.1374, 0.837, 0.3382], ["O", 0.7102, 0.2785, 0.0105], ["O", 0.8969, 0.3377, 0.2205], ["Si", 0.5728, 0.4683, 0.1425], ["Hf", 0.0958, 0.7473, 0.728], ["O", 0.852, 0.244, 0.4243], ["O", 0.3265, 0.1707, 0.9642], ["O", 0.9447, 0.8005, 0.1913], ["O", 0.8975, 0.2981, 0.8334], ["O", 0.7446, 0.9516, 0.1378], ["Hf", 0.0137, 0.1921, 0.3121], ["O", 0.0889, 0.8233, 0.5689], ["Hf", 0.7458, 0.3422, 0.3043], ["Hf", 0.7876, 0.7833, 0.1172], ["O", 0.4107, 0.8065, 0.6482], ["Hf", 0.2239, 0.0724, 0.843], ["O", 0.4077, 0.0527, 0.2992], ["Hf", 0.2895, 0.5458, 0.2313], ["O", 0.6037, 0.9457, 0.7369], ["O", 0.8422, 0.7993, 0.951], ["O", 0.8056, 0.5542, 0.5976], ["Si", 0.8628, 0.2552, 0.5713], ["O", 0.3518, 0.0299, 0.7289], ["O", 0.2388, 0.4246, 0.5737], ["Si", 0.6283, 0.0799, 0.703], ["O", 0.3237, 0.391, 0.3521], ["O", 0.1238, 0.2545, 0.4372], ["O", 0.7139, 0.8302, 0.5272], ["O", 0.9216, 0.0682, 0.24], ["O", 0.1198, 0.7346, 0.0404], ["O", 0.721, 0.7167, 0.7813], ["O", 0.2889, 0.2423, 0.7392], ["Hf", 0.6267, 0.4753, 0.5865], ["O", 0.1713, 0.0707, 0.2948], ["O", 0.5398, 0.4881, 0.0059], ["Hf", 0.093, 0.695, 0.4327], ["O", 0.6219, 0.456, 0.7682], ["O", 0.6988, 0.067, 0.5753], ["O", 0.7065, 0.4733, 0.4128], ["Si", 0.6299, 0.2168, 0.1068], ["O", 0.0296, 0.3956, 0.9974], ["O", 0.1259, 0.9134, 0.7865], ["Si", 0.3773, 0.153, 0.6623], ["O", 0.085, 0.3942, 0.7673]]}, "run_times": ["r²SCAN and HSE06 on the channel's crystal in our DFT code (8 atoms): 26 s on 16 vCPUs (Intel Xeon).", "melt, quench and vibrations of the glass with PET-MAD, 6 runs (105 atoms): 1,187 to 1,259 s each on 4 vCPUs (Intel Xeon).", "r²SCAN relaxation of the glass in our DFT code, 6 runs (105 atoms): 178 to 429 s each on 16 vCPUs (AMD EPYC, Intel Xeon).", "levels of the glass in our DFT code, once with HSE06 and twice with dielectric-dependent PBE0, 6 runs (105 atoms): 356 to 573 s each on 16 vCPUs (AMD EPYC, Intel Xeon).", "melt and quench of the insulator on the channel with PET-MAD, 10 runs (224 atoms): 800 to 2,045 s each on 16 vCPUs (AMD EPYC, Intel Xeon).", "r²SCAN relaxation of the stack in our DFT code, 10 runs (224 atoms): 134 to 281 s each on 16 vCPUs (AMD EPYC, Intel Xeon)."]}